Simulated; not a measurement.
{"formula": "Co5Ir3", "space_group": "Cmmm", "property": "magnetic ground state among collinear orders", "method": {"name": "r²SCAN", "program": "dft", "known_error": "On metals of V to Ni other than oxides and halides in our tests, it told rightly whether a magnet has a net moment or is an antiferromagnet in 82 of 96, made strong magnets' net moments 14% too large on average, and gave moments to 13 of 22 that have no magnetic order. Its competing phases and elements may have used one too. Put on one zero, their energies agreed within 0.13 meV per atom in nine of ten, but about one magnetic run in fifty ended in another state."}, "notes": ["The moments are spins alone, and a site's is that within a sphere whose radius is about 0.4 of its atom's shortest bond.", "A label such as Co1 counts that element's sites, in the structure's order.", "The values with spin–orbit coupling rest on a further run, with no atom moved and the spins started along c. All the others leave it out.", "Moments that are too large can reverse the polarisation's sign, as they do in iron.", "r²SCAN puts the magnetic metals Cr, Fe and Co too low in energy beside many of their compounds, so one that has been made can seem unstable, most of all where that element is among its competing phases.", "In our tests r²SCAN made most magnetic metals' net moments too large, a few by over half. A weak moment can be several times too large, and even a large one may not be real.", "The magnetic orders were compared without spin–orbit coupling, which is strong on Ir, and can change which is lowest."], "caution": "Some of these results are doubtful; see the notes after them.", "values": {"magnetic_order": "ferromagnetic", "kind_of_order_is_decided_in_this_method": true, "net_moment_μB_per_formula_unit": 12.6, "magnetisation_T": 1.47, "site_moments_μB": {"Co1": 2.1, "Co2": 2.15, "Co3": 2.16, "Ir1": 0.78, "Ir2": 0.78}, "spin_polarisation_at_fermi_level_percent": -52, "with_spin_orbit": {"sizes_of_spin_moments_μB": {"Co": 2.13, "Ir": 0.75}, "net_spin_moment_μB_per_formula_unit": 12.46}, "without_it_on_the_same_k_points": {"sizes_of_spin_moments_μB": {"Co": 2.15, "Ir": 0.79}, "net_spin_moment_μB_per_formula_unit": 12.66}, "list_of_orders": [{"order": "parallel spins", "energy_meV_per_magnetic_atom": 0}, {"order": "spins opposed in none of the Co3–Ir2 pairs at 2.54 Å, half of the Co1–Ir2 pairs at 2.58 Å, half of the Co1–Co3 pairs at 2.58 Å and all of the Co2–Co2 pairs at 3.64 Å (0.2 μB on only 2/3 of the Ir)", "energy_meV_per_magnetic_atom": 74}, {"order": "spins opposed in half of the Co1–Co3 pairs at 2.58 Å and all of the Co2–Co2 pairs at 3.64 Å (0.1 μB on Ir)", "energy_meV_per_magnetic_atom": 75}, {"order": "spins opposed in all of the Co3–Ir2 pairs at 2.54 Å, none of the Co1–Ir2 pairs at 2.58 Å, all of the Co1–Co3 pairs at 2.58 Å and none of the Co2–Co2 pairs at 3.64 Å (0.2 μB on only 2/3 of the Ir)", "energy_meV_per_magnetic_atom": 193}]}, "structure": {"cell": {"a": 7.272, "b": 7.444, "c": 3.697}, "sites": [["Co", "2a", 0, 0, 0], ["Co", "4e", 0.25, 0.25, 0], ["Co", "4h", 0.2478, 0, 0.5], ["Ir", "2b", 0.5, 0, 0], ["Ir", "4j", 0, 0.2409, 0.5]], "relaxed_in": "r²SCAN", "starting_structure": "a calculated one from the Alexandria database"}, "ground_state": {"method": "r²SCAN", "program": "dft", "energy_above_hull_meV_per_atom": 61}, "notes_on_the_results": {"notes": ["By their coarse meshes of k-points, the list's energies can be several meV off.", "The polarisation is averaged over about 0.1 eV, and is negative since it favours the minority spin.", "Another structure of this formula, one from Alexandria in space group C2/c, lies 27 meV per atom below the crystal.", "This is the lowest state found from 40 collinear starts. The list's distances and energies, per Co, are from rougher runs with fewer k-points, on the structure relaxed from parallel spins. With the two compared states relaxed and with the full k-points, the best other state lies 60 meV per Co higher. The list leaves out further states, from +83 up."]}}